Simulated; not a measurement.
{"formula": "Ag2Bi2NpS6", "space_group": "C2/m", "property": "a calculation that gave no result", "of": {"calculation": "the spins' linear response", "settings": {"transition": "Néel", "functional": "r2SCAN"}}, "method": {"name": "the spins' linear response, for the crystal as relaxed in r²SCAN+rVV10", "program": "dft"}, "notes": ["The remaining notes are on the crystal's structure and ground state.", "A partly filled 5f shell has several states in r²SCAN, and a calculation can end in one that is up to 0.1 eV per atom above the lowest, with another gap and another ranking of the magnetic orders.", "The ground state's moments on neptunium are the spins alone, without the orbital moments that spin–orbit coupling brings. The real moments on neptunium, and their order, may be quite different, or they may vanish.", "r²SCAN puts the filled 5f levels of neptunium too high and the empty ones too low, so the real gap may be much wider than r²SCAN's.", "r²SCAN+rVV10 can choose the wrong magnetic order, or give one to a crystal that really has none."], "caution": "The crystal's structure or ground state is in some doubt; see the notes after the results.", "structure": {"cell": {"a": 7.032, "b": 12.064, "c": 6.475, "beta": 109.94}, "sites": [["Ag", "4g", 0, 0.1595, 0], ["Bi", "4h", 0, 0.3319, 0.5], ["Np", "2c", 0, 0, 0.5], ["S", "4i", 0.2387, 0, 0.252], ["S", "8j", 0.2389, 0.1644, 0.7494]], "relaxed_in": "r²SCAN+rVV10", "starting_structure": "a calculated one from the Alexandria database"}, "ground_state": {"method": "r²SCAN+rVV10", "program": "dft", "energy_above_hull_meV_per_atom": 22, "magnetic_order": "antiferromagnetic", "kind_of_order_is_decided_in_this_method": false}, "notes_on_the_results": {"notes": ["The calculation in r²SCAN gave no ordering temperature. The response couldn't be completed, as happens where a moment dies on the finer mesh or the state is unstable, so there are no values.", "The remaining notes are on the crystal's structure and ground state.", "The crystal's relaxation moved far from the starting structure.", "The magnetic order is undecided, since the states that were compared may fill their orbitals differently.", "An earlier run with moments ended about 53 meV per atom below the ground state that is given, in a state of the electrons that the final runs didn't find again. So the crystal's energy is probably too high by about that, and the differences between its magnetic orders are in doubt."]}, "run_times": {"this_calculation": ["r²SCAN single point (22 atoms, 32 k-points, spin-polarised, light settings): 4.4 min on 16 vCPUs (Intel Xeon).", "r²SCAN single point with exchange couplings, stopped by an error (22 atoms, 60 k-points, spin-polarised): 12 min on 32 vCPUs (Intel Xeon).", "Together these used 7.4 vCPU-hours."]}}